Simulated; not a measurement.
{"formula": "Sr2PtCuGa4", "space_group": "Amm2", "property": "plasma frequency and Fermi velocity", "method": {"name": "r²SCAN", "program": "The DFT code and BoltzTraP2 26.3.1", "known_error": "In our tests on 28 metals, its plasma frequencies missed the measured ones by 13% in the median and were mostly too high, most of all in the magnets Fe and FeSn, at 1.7 and 2.6 times the measured."}, "notes": ["BoltzTraP2 interpolated the bands from 1446 irreducible k-points. The sums over the Fermi surface are at 300 K, without spin–orbit coupling. The plasma frequency is Drude's, unscreened. All electrons are taken to have one mean free path λ, which isn't calculated. Correlations that make electrons heavier are left out."], "structure": {"cell": {"a": 7.177, "b": 4.146, "c": 11.438}, "sites": [["Sr", "2a", 0, 0, 0], ["Sr", "2b", 0.5, 0, 0.1059], ["Pt", "2a", 0, 0, 0.275], ["Cu", "2b", 0.5, 0, 0.8302], ["Ga", "4c", 0.1972, 0, 0.7247], ["Ga", "4c", 0.3157, 0, 0.3859]], "relaxed_in": "r²SCAN", "starting_structure": "a calculated one from the Open Quantum Materials Database"}, "values": {"plasma_frequency_eV": 4.39, "rms_fermi_velocity_1e5_m_per_s": 6.13, "resistivity_times_mean_free_path_1e-16_ohm_m2": 16.8, "lowest_plasma_frequency_eV": 3.6, "highest_plasma_frequency_eV": 5.14, "resistivity_times_mean_free_path_along_best_axis_1e-16_ohm_m2": 13.1, "resistivity_times_mean_free_path_along_worst_axis_1e-16_ohm_m2": 20.7}, "ground_state": {"method": "r²SCAN", "program": "dft", "energy_above_hull_meV_per_atom": 43, "magnetic_order": "none"}, "notes_on_the_results": {"notes": ["The plasma frequency is 5.14 eV along b, 4.31 along a and 3.60 along c, with a root mean square of 4.39. On their own k-mesh, these sums have 0.42 states per eV and atom at the Fermi level.", "The resistivity times λ is 13.1 × 10⁻¹⁶ Ω m² along b, 18.3 along a and 20.7 along c, with a harmonic mean of 16.8."]}, "run_times": {"this_property": ["r²SCAN single point with band energies (8 atoms, 300 k-points, bands at 99 k-points): 35 s on 4 vCPUs (AMD EPYC).", "r²SCAN single point with band energies, 6 runs (8 atoms, 300 k-points): from 20 s (bands at 320 k-points) to 48 s (bands at 1,446 k-points) on 16 vCPUs, summing to 2.8 min.", "BoltzTraP2, band interpolation and Boltzmann transport, 4 runs (8 atoms, 6 bands): from 4 s (99 irreducible k-points) to 14 s (1,446 irreducible k-points) on 4 vCPUs (AMD EPYC), summing to 31 s.", "Together these used 50 vCPU-minutes."]}}